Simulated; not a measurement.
{"formula": "SrSnSi", "space_group": "C2/m", "property": "Mössbauer parameters", "of": {"nucleus": "119Sn"}, "method": {"name": "r²SCAN", "program": "dft", "known_error": "In our tests its isomer shifts missed 27 measured ones by 0.12 mm/s on average, and its splittings were typically a quarter off, and too large for tin(II)."}, "notes": ["The parameters are for atoms at rest. Velocities are for the γ ray of 23.87 keV. The splitting has the sign of eQVzz, for the excited level's tabulated quadrupole moment Q of −132 mb (Stone, IAEA, INDC(NDS)-0833, 2021).", "The isomer shift is against CaSnO₃ or SnO₂, from the density at the nucleus by a straight line that is fitted to the measured shifts of 27 sites. How well it ranks similar crystals hasn't been tested.", "Spin–orbit coupling is left out, which can move the gradients at and beside Sn. In our tests it moved some heavy elements' by next to nothing, and Bi's in Bi₂Se₃ by over half."], "values": {"sites": {"Sn": {"isomer_shift_mm_per_s": 2.01, "quadrupole_splitting_mm_per_s": 1.02, "Vzz_1e21_V_per_m2": -12.0, "asymmetry": 0.41, "Vzz_axis": "at 66° to its shortest bond (to Si)"}}}, "structure": {"cell": {"a": 13.004, "b": 4.286, "c": 7.397, "beta": 124.26}, "sites": [["Sr", "4i", 0.2374, 0, 0.2525], ["Sn", "4i", 0.4592, 0, 0.1499], ["Si", "4i", 0.0567, 0, 0.4159]], "relaxed_in": "r²SCAN", "starting_structure": "a calculated one from the Alexandria database"}, "ground_state": {"method": "r²SCAN", "program": "dft", "energy_above_hull_meV_per_atom": 68, "magnetic_order": "none"}, "notes_on_the_results": {"notes": ["By Löwdin's projections, Sn's valence shell holds 1.33 s and 2.76 p electrons, of which the p orbital along the axis of Vzz holds 1.07 electrons, and the two across it 0.85 each on average. These counts move charge from anions to cations, so they compare only between sites with like neighbours, and to about 0.03 electron. In our tests such counts followed large changes of a gradient, but not always those of about 10%. In a few test crystals an s electron was worth about +3.6 mm/s of shift, and a p electron −0.4."]}, "run_times": {"this_property": ["r²SCAN single point with electric field gradients, 2 runs (6 atoms): 6 s (1,080 k-points) and 30 s (2,304 k-points) on 16 vCPUs.", "r²SCAN single point (6 atoms, 540 k-points): 27 s on 4 vCPUs (Intel Xeon).", "Together these used 11 vCPU-minutes."]}}